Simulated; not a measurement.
{"formula": "TaO(PO4)", "space_group": "Pnma", "property": "quasiparticle band gap", "method": {"name": "G₀W₀ from r²SCAN, without phonons or spin–orbit coupling, but for the values that name the coupling", "program": "dft", "known_error": "In our tests on 47 oxides of early transition metals, G₀W₀ from r²SCAN was nearly always too wide: by 0.3 eV on average against ten band gaps, and by 1.2 against 37 edges of absorption. With Ti, V or Cr that is probably partly because our basis is incomplete."}, "notes": ["For the gap with spin–orbit coupling, each band edge is moved as the coupling moves it in r²SCAN.", "Excitons absorb light below this gap: by some tens of meV in a covalent semiconductor, by up to several tenths of an eV in an oxide, and by 1 to 4 eV where molecular ions or separate groups, such as NO₂⁻ or VO₄³⁻, hold them.", "The DFT code gives the quasiparticle levels, and our own scripts extrapolate them in plane waves and k-points and interpolate them onto a denser mesh of k-points.", "Coordinates of k are in the reciprocal axes of the conventional cell."], "structure": {"cell": {"a": 11.329, "b": 5.366, "c": 6.721}, "sites": [["Ta", "4c", 0.0625, 0.25, 0.1684], ["P", "4c", 0.346, 0.25, 0.9724], ["O", "4a", 0, 0, 0], ["O", "4c", 0.215, 0.25, 0.0295], ["O", "4c", 0.4186, 0.25, 0.1647], ["O", "8d", 0.1278, 0.5155, 0.3533]], "relaxed_in": "r²SCAN", "starting_structure": "a calculated one from the Materials Project"}, "values": {"band_gap_eV": 5.42, "gap_type": "direct, or nearly so", "valence_top_at": "Γ", "conduction_bottom_at": "Γ", "least_direct_gap_eV": 5.42, "numerical_error_eV": 0.08, "quasiparticle_weight_at_valence_top": 0.76, "quasiparticle_weight_at_conduction_bottom": 0.81, "gap_between_the_same_states_in_r²SCAN_eV": 3.56, "gap_between_the_same_states_with_bare_exchange_eV": 13.8, "band_gap_with_spin_orbit_eV": 5.36, "least_direct_gap_with_spin_orbit_eV": 5.36}, "ground_state": {"method": "r²SCAN", "program": "dft", "energy_above_hull_meV_per_atom": 0, "band_gap_eV": 3.56, "band_gap_with_spin_orbit_eV": 3.5, "magnetic_order": "none"}, "notes_on_the_results": {"notes": ["Other k-points, in another valley or along a flat band, lie so near an edge in energy that whether the gap is direct is too close to tell. Taken at face value, the valence band is about as high at the zone-boundary point k = (0.5, 0, 0.5) as at Γ, and the conduction band is 0.04 eV higher at the zone-boundary point k = (0.5, 0, 0) than at Γ.", "On 18 k-points, with the screening and the empty bands cut off at 100 eV, G₀W₀'s gap is an unconverged 5.05 eV. Extrapolating the mesh, from 8 and 18 points, changes that by 0.00 eV. Extrapolating the basis, by runs with harder PAW files and cutoffs of up to 260 eV on a coarser mesh, and by a remainder that is fitted to higher cutoffs in small cells, changes it by +0.38 eV. An edge lies between the mesh's points, where the correction is interpolated. The numerical error is about ±0.08 eV, mostly from the basis.", "The remaining notes are on the crystal's structure and ground state.", "The crystal's relaxation began in space group P2_1/m with 28 atoms in the primitive cell, and ended within 0.03 Å of the higher symmetry of space group Pnma."]}, "run_times": {"this_property": ["G₀W₀@r²SCAN quasiparticle energies with their ground state, 3 runs (28 atoms): from 20 s (8 k-points, 1,024 bands, 100 eV screening cutoff) to 51 s (18 k-points, 1,024 bands, 100 eV screening cutoff) on 16 vCPUs (AMD EPYC), summing to 1.9 min.", "G₀W₀@r²SCAN quasiparticle energies with their ground state, 2 runs (28 atoms, 2 k-points): 38 s (1,024 bands, 100 eV screening cutoff) and 74 s (1,122 bands, 105 eV screening cutoff) on 4 vCPUs (AMD EPYC).", "G₀W₀@r²SCAN quasiparticle energies with their ground state (28 atoms, 2 k-points, 4,013 bands, 260 eV screening cutoff): 83 s on 60 vCPUs (Intel Xeon).", "r²SCAN single point with band energies (28 atoms, 24 k-points, bands at 7 k-points): 15 s on 4 vCPUs (AMD EPYC).", "r²SCAN+SOC single point with band energies (28 atoms, 24 k-points, with a search for the band edges over many further k-points): 18 s on 16 vCPUs (AMD EPYC).", "Together these used 2.1 vCPU-hours."]}}